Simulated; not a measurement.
{"formula": "AcSAt", "space_group": "R-3m", "property": "spin–orbit splittings at the band edges", "method": {"name": "r²SCAN with spin–orbit coupling", "program": "dft", "known_error": "In our tests on 11 semiconductors with no atom heavier than tellurium, r²SCAN's split-off energies were typically 5% under the measured ones (in Carrier and Wei, arXiv:cond-mat/0403409), while its gaps are usually too narrow, and its spin splittings have had only one test against measurement (Sakano et al., arXiv:1205.3005)."}, "notes": ["The bands, and so the gap, were made self-consistent with spin–orbit coupling, with no atom moved.", "The crystal has an inversion, which with time reversal keeps every level twofold, so no band's spins are split.", "Coordinates of k are in the reciprocal axes of the conventional cell.", "The remaining notes are on the crystal's structure and ground state.", "Nearly all the compounds of At from which the hull is built are copies of like elements' compounds, so a missing competing phase is likelier than usual.", "Spin–orbit coupling, left out unless a result names it, is strong in At. In our r²SCAN tests it raised four astatides' formation energies by 0.2 eV per At atom, lowered KAtF₄'s by as much, and narrowed the astatides' gaps by up to 0.9 eV.", "The gap in r²SCAN+rVV10 is typically 20 to 30% too narrow, by our tests.", "With spin–orbit coupling a gap in r²SCAN+rVV10 is usually too narrow, so it needn't be nearer the real one than the gap without."], "caution": "The crystal's structure or ground state is in some doubt; see the notes after the results.", "structure": {"cell": {"a": 4.896, "c": 34.127}, "sites": [["Ac", "6c", 0, 0, 0.1116], ["S", "6c", 0, 0, 0.1988], ["At", "6c", 0, 0, 0.3815]], "relaxed_in": "r²SCAN+rVV10", "starting_structure": "a guess, made by putting other elements into another crystal's structure, with its cell estimated from like compounds, by learned potentials and a fit to DFT's volumes"}, "values": {"r²SCAN_gap_without_the_coupling_eV": 3.1, "r²SCAN_gap_with_the_coupling_eV": 2.65, "valence_top_at": "Γ", "conduction_bottom_at": "near k = (0.32, 0.32, 0)", "valence_spin_splitting_meV": 0, "valence_spin_splitting_coefficient_α_eV_Å": 0, "conduction_spin_splitting_meV": 0, "conduction_spin_splitting_coefficient_α_eV_Å": 0}, "ground_state": {"method": "r²SCAN+rVV10", "program": "dft", "energy_above_hull_meV_per_atom": 19, "magnetic_order": "none"}, "notes_on_the_results": {"notes": ["Without the coupling, neither edge is a threefold level that lies clear of the other bands, so no split-off energy is given.", "The remaining notes are on the crystal's structure and ground state.", "The crystal lies 19 meV per atom above another structure of this formula, one built by analogy with a form of LaSI, in space group P4/nmm."]}, "run_times": {"this_property": ["r²SCAN single point, 2 runs (6 atoms): 10 s (49 k-points) and 46 s (200 k-points) on 4 vCPUs (Intel Xeon).", "r²SCAN single point with band energies, 2 runs (6 atoms, 49 k-points): 13 s (bands at 15 k-points) and 16 s (bands at 57 k-points) on 4 vCPUs.", "r²SCAN+SOC single point with band energies (6 atoms, 49 k-points, with a search for the band edges over many further k-points): 1.8 min on 16 vCPUs (AMD EPYC).", "Together these used 34 vCPU-minutes."]}}